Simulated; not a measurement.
{"material": "amorphous ZnSnO₃", "defect": "interstitial H", "method": "These results are calculated by density functional theory, in the hybrid HSE06 unless a key names another functional. The film is modelled by 6 periodic cells, with no surface, which were chosen from 8 for a low energy and a wide gap. First the learned potential PET-MAD-S 1.6 quenched them from the melt at about 60 K/ps, with springs to keep hot anions from pairing. r²SCAN then aged each by keeping whichever of over 100 local disturbances lowered it, and r²SCAN+rVV10 relaxed it to zero stress. Plain r²SCAN then relaxed its atoms once more. Each site is a random hollow of a cell. The film only relaxes about the defect, and isn't melted or annealed with it, so an impurity that was there during growth may be bonded otherwise. The search can move the defect by a bond or more, and to another place at each charge. Our plane-wave PAW DFT code relaxed each charge at fixed volume and spin, first in r²SCAN (500 eV) from distorted starts and from the neighbouring charges' structures, and then in HSE06 (450 eV) from the best of those, at the k-point (¼, ¼, ¼), with Γ too for the band edges. Spin–orbit coupling and zero-point motion are left out. Charged cells have Kumagai and Oba's correction, and vertical levels that of Gake et al., both in our own code, with the film's dielectric constants from perturbation theory in r²SCAN, at Γ in one to three of its cells.", "known_error": "In our tests, mostly on vacancies, H and main-group guests in oxides and nitrides, a site's thermodynamic level in HSE06 moved by 0.05 eV in VASP at the same structures (root mean square), by 0.2 in a cell four times as large, and by 0.2 with 60% more starts, which moved a mean of six sites by 0.1. Most hardly moved, and a few by 1 eV or more. Those starts moved HSE06's vertical levels by 0.4 eV, and formation energies in both HSE06 and r²SCAN by 0.2, apart from two sites in Si₃N₄. Where we compared them, HSE06's gaps of such cells lay from about 1.5 eV under measured ones (SiO₂ and AlN) to about 1 over (Nb₂O₅), so whether a level near an edge is in a real film's gap isn't settled.", "check_against_measurements": "In HSE06, eleven vertical levels in amorphous oxides were 0.9 eV from measured absorption, photoemission and detrapping energies (root mean square), which misses our bar of 0.6, though an absorption also has the attraction that these leave out. The error in a change was 1.2 eV, against 2.1 for predicting none. HSE06's thermodynamic levels in two silicate glasses failed against redox potentials in melts: under 80% of pairs were in order, and changes were worse than predicting none. A melt compensates each charge and these cells don't, and the errors follow the defect's charge, by about 1 eV for each unit.", "definitions": "A level is the Fermi level at which two relaxed charges are equal in energy, whatever barrier lies between them. A vertical level keeps the atoms of its first charge, and has no attraction between electron and hole. Each method's edges are its own highest filled and lowest empty levels of the same cell with nothing added. They can be tail states, and they and the film's own traps can lie on the miscoordinated atoms that a fast quench leaves. U is the level at which a charge gains an electron less that at which it loses one. It is given only at sites where every carrier is on or beside the defect, so its mean needn't be the difference of the mean levels. A carrier counts as spread if under about half of it lies in a sphere of 15 atoms' volume. So small a cell can't hold a shallow, hydrogen-like state. A state with no unpaired electron is spin-restricted. Each method has its own state of each charge, which is the lowest that it found, except that one with a spread carrier has to be 0.7 eV lower to count, and one with a carrier trapped elsewhere 0.5 eV. Charges that weren't tried can be lower, as the film itself can trap further carriers. A bond is any contact within 0.45 Å of the covalent radii's sum that no third atom bridges at over 80°. Formation energies have the Fermi level at the method's own valence edge, and exchange atoms with H₂ molecules. They leave out what the glass itself gained, where undoing the defect shows a gain. An atom's spin or share is that in its Voronoi cell.", "charges_tried": ["+1", "0", "−1"], "site": "3 of 6", "place_angstrom": [7.83, 3.47, 4.3], "the_host_cells_atoms_by_number_of_bonds_in_r2scan": {"O": {"2": 1, "3": 41, "4": 21}, "Sn": {"5": 8, "6": 13}, "Zn": {"3": 1, "4": 14, "5": 4, "6": 2}}, "structure_before_relaxing_made_from_the_r2scan_host": {"lattice_angstrom": [[10.747, 0.144, -0.182], [0.147, 10.526, 0.049], [-0.184, 0.046, 11.18]], "positions_angstrom": {"O1": [6.82, 2.32, 3.03], "O2": [4.35, 3.52, 1.99], "O3": [1.56, 0.94, 6.04], "O4": [7.08, 4.97, 2.16], "O5": [7.14, 5.18, 10.19], "O6": [6.42, 7.55, 11.11], "O7": [0.71, 6.9, 3.34], "O8": [3.23, 8.12, 7.2], "O9": [0.74, 7.63, 8.94], "O10": [10.51, 2.65, 7.23], "O11": [6.97, 9.9, 4.93], "O12": [10.38, 9.88, 4.13], "O13": [8.14, 3.71, 7.45], "O14": [9.22, 7.09, 1.08], "O15": [3.57, 2.72, 4.44], "O16": [8.65, 7.45, 4.79], "O17": [3.98, 8.42, 2.37], "O18": [5.56, 3.56, 8.51], "O19": [9.0, 10.28, 1.5], "O20": [3.34, 8.8, 10.35], "O21": [5.9, 2.5, 5.88], "O22": [1.92, 6.29, 5.55], "O23": [2.6, 9.15, 4.46], "O24": [1.3, 2.21, 9.91], "O25": [6.49, 4.95, 4.73], "O26": [5.84, 9.94, 0.78], "O27": [9.66, 2.1, 3.39], "O28": [3.05, 2.8, 7.58], "O29": [10.32, 4.84, 9.75], "O30": [8.89, 2.28, 9.84], "O31": [3.14, 5.52, 3.11], "O32": [10.57, 8.87, 6.55], "O33": [1.15, 9.35, 1.92], "O34": [1.94, 5.27, 8.32], "O35": [4.54, 6.24, 0.67], "O36": [6.33, 1.92, 11.17], "O37": [4.6, 0.31, 3.54], "O38": [4.3, 4.94, 6.59], "O39": [1.01, 3.81, 4.9], "O40": [1.94, 10.29, 8.63], "O41": [1.55, 3.63, 1.38], "O42": [9.92, 10.72, 8.69], "O43": [3.38, 4.0, 10.57], "O44": [7.91, 9.71, 10.26], "O45": [10.13, 5.88, 6.5], "O46": [10.47, 9.08, 10.67], "O47": [4.6, 10.59, 6.8], "O48": [6.67, 6.29, 7.18], "O49": [10.79, 1.36, 0.62], "O50": [6.79, 7.93, 2.67], "O51": [8.1, 8.82, 7.16], "O52": [8.65, 0.95, 5.89], "O53": [4.24, 0.82, 9.42], "O54": [1.63, 6.42, 0.53], "O55": [9.17, 5.02, 3.72], "O56": [5.76, 8.98, 8.79], "O57": [9.34, 3.94, 0.85], "O58": [4.66, 6.38, 8.94], "O59": [1.47, 1.1, 3.34], "O60": [4.83, 7.46, 4.8], "O61": [6.83, 0.99, 8.24], "O62": [3.39, 1.13, 1.27], "O63": [8.62, 7.1, 9.06], "Sn64": [8.69, 1.75, 7.75], "Sn65": [4.8, 8.21, 0.55], "Sn66": [8.45, 3.46, 2.54], "Sn67": [10.47, 0.45, 2.45], "Sn68": [0.3, 7.62, 1.49], "Sn69": [7.52, 6.29, 3.62], "Sn70": [10.86, 5.73, 4.62], "Sn71": [1.47, 1.63, 7.98], "Sn72": [6.08, 0.25, 10.08], "Sn73": [10.66, 3.22, 10.93], "Sn74": [2.84, 7.24, 4.0], "Sn75": [9.73, 8.71, 8.5], "Sn76": [3.09, 5.03, 1.15], "Sn77": [2.69, 2.49, 2.64], "Sn78": [3.8, 9.54, 8.42], "Sn79": [9.28, 0.36, 10.7], "Sn80": [6.56, 6.97, 9.16], "Sn81": [8.96, 9.43, 5.39], "Sn82": [5.5, 9.03, 3.79], "Sn83": [6.33, 4.29, 6.68], "Sn84": [3.76, 4.58, 8.67], "Zn85": [6.49, 9.94, 7.06], "Zn86": [1.63, 7.0, 7.34], "Zn87": [8.45, 6.78, 6.69], "Zn88": [1.22, 9.57, 5.7], "Zn89": [3.29, 12.52, 10.73], "Zn90": [3.48, 0.83, 5.2], "Zn91": [1.49, 9.11, 10.17], "Zn92": [2.88, 10.1, 2.59], "Zn93": [0.2, 2.08, 5.11], "Zn94": [7.9, 8.67, 1.0], "Zn95": [4.91, 1.86, 7.58], "Zn96": [9.08, 5.74, -0.34], "Zn97": [4.62, 6.89, 6.7], "Zn98": [2.78, 4.05, 5.71], "Zn99": [1.08, 5.97, 9.87], "Zn100": [5.31, 3.67, 3.74], "Zn101": [6.99, 3.27, 9.94], "Zn102": [7.03, 1.41, 4.76], "Zn103": [5.46, 1.4, 1.66], "Zn104": [10.04, 4.49, 7.8], "Zn105": [6.26, 5.5, 0.57], "H106": [7.83, 3.47, 4.3]}}, "gap_in_hse06_ev": 2.51, "gap_in_r2scan_ev": 1.28, "levels": [{"charges": "+1/0", "above_valence_edge_in_hse06_ev": null, "below_conduction_edge_in_hse06_ev": null, "notes_on_hse06": ["Here there is no value, as a carrier is spread over the cell at charge 0."]}, {"charges": "0/−1", "above_valence_edge_in_hse06_ev": null, "below_conduction_edge_in_hse06_ev": null, "notes_on_hse06": ["Here there is no value, as a carrier is spread over the cell at charge 0 and −1."]}], "states_in_hse06": [{"charge": "+1", "unpaired_electrons": 0, "carriers": "on or beside the defect", "lowest_of_the_charges_tried_at_fermi_levels": "throughout the gap", "formation_energy_in_hse06_ev": -3.7, "formation_energy_in_r2scan_ev": -2.65, "correction_included_in_hse06_ev": 0.2, "bonds_of_the_added_H": "O at 0.97 Å", "unpaired_electrons_tried_in_either_method": [0], "starts": {"HSE06": 1, "r²SCAN": 21}, "largest_force_ev_per_angstrom": 0.033, "relaxed_positions_of_atoms_that_moved_over_0.15_angstrom": {"O2": [3.88, 4.15, 2.52], "O4": [7.32, 5.2, 2.22], "O7": [-0.24, 6.93, 3.49], "O15": [3.61, 2.46, 4.48], "O16": [8.31, 7.57, 4.78], "O17": [4.13, 8.51, 2.41], "O22": [1.93, 6.49, 5.35], "O23": [2.69, 9.36, 4.51], "O31": [2.19, 6.46, 2.61], "O34": [1.98, 5.28, 8.17], "O35": [4.52, 6.28, 0.83], "O37": [4.85, 0.23, 3.45], "O39": [1.23, 3.75, 4.71], "O50": [7.08, 8.09, 2.49], "O54": [1.49, 6.4, 0.25], "O55": [9.26, 4.89, 3.85], "O62": [3.49, 1.45, 1.43], "Sn68": [0.54, 7.45, 1.66], "Sn69": [8.48, 6.66, 3.01], "Sn70": [11.0, 5.62, 4.63], "Sn74": [3.06, 7.5, 4.03], "Sn76": [2.93, 5.17, 1.06], "Sn77": [2.52, 2.68, 2.79], "Sn82": [5.81, 8.97, 3.71], "Zn87": [8.4, 6.74, 6.51], "Zn90": [3.54, 0.58, 5.13], "Zn92": [3.0, 10.25, 2.53], "Zn94": [7.95, 8.78, 0.81], "Zn98": [2.88, 3.7, 5.86], "Zn99": [0.94, 5.9, 9.64], "Zn100": [5.27, 3.48, 3.89], "Zn103": [5.53, 1.24, 1.72], "Zn105": [6.28, 5.58, 0.7], "H106": [5.96, 5.78, 4.68]}}, {"charge": "0", "unpaired_electrons": 1, "carriers": "some spread over the cell", "bonds_of_the_added_H": "O at 0.97 Å", "atoms_with_most_spin": [{"atom": "Sn68", "spin": 0.04, "from_the_added_atom_angstrom": 6.4, "bonds": "O at 1.97, O at 2.02, O at 2.05, O at 2.07, O at 2.14 Å"}], "unpaired_electrons_tried_in_either_method": [1], "starts": {"HSE06": 2, "r²SCAN": 26}, "largest_force_ev_per_angstrom": 0.012, "relaxed_positions_of_atoms_that_moved_over_0.15_angstrom": {"O2": [3.89, 4.13, 2.52], "O4": [7.31, 5.19, 2.23], "O7": [-0.24, 6.93, 3.51], "O15": [3.62, 2.46, 4.49], "O16": [8.29, 7.58, 4.78], "O17": [4.12, 8.5, 2.42], "O22": [1.93, 6.46, 5.36], "O23": [2.68, 9.34, 4.51], "O31": [2.18, 6.43, 2.62], "O35": [4.53, 6.28, 0.84], "O37": [4.83, 0.23, 3.45], "O39": [1.23, 3.73, 4.7], "O50": [7.08, 8.1, 2.49], "O54": [1.52, 6.4, 0.24], "O55": [9.25, 4.88, 3.86], "O60": [4.97, 7.42, 4.76], "O62": [3.48, 1.45, 1.43], "Sn68": [0.55, 7.44, 1.68], "Sn69": [8.47, 6.66, 3.01], "Sn70": [11.0, 5.61, 4.64], "Sn74": [3.07, 7.47, 4.05], "Sn76": [2.94, 5.16, 1.06], "Sn77": [2.51, 2.68, 2.8], "Sn82": [5.81, 8.97, 3.72], "Zn87": [8.41, 6.75, 6.52], "Zn90": [3.53, 0.57, 5.13], "Zn92": [3.0, 10.23, 2.53], "Zn94": [7.96, 8.78, 0.81], "Zn98": [2.88, 3.7, 5.86], "Zn99": [0.95, 5.9, 9.64], "Zn100": [5.27, 3.49, 3.89], "Zn103": [5.52, 1.24, 1.73], "Zn105": [6.29, 5.58, 0.7], "H106": [5.96, 5.78, 4.68]}}, {"charge": "−1", "unpaired_electrons": 0, "carriers": "some spread over the cell", "bonds_of_the_added_H": "O at 0.97 Å", "unpaired_electrons_tried_in_either_method": [0], "starts": {"HSE06": 1, "r²SCAN": 15}, "largest_force_ev_per_angstrom": 0.033, "relaxed_positions_of_atoms_that_moved_over_0.15_angstrom": {"O2": [3.89, 4.12, 2.51], "O4": [7.3, 5.18, 2.22], "O7": [-0.25, 6.92, 3.51], "O15": [3.62, 2.46, 4.5], "O16": [8.28, 7.57, 4.79], "O17": [4.12, 8.49, 2.42], "O22": [1.94, 6.44, 5.36], "O23": [2.68, 9.32, 4.51], "O25": [6.35, 4.9, 4.77], "O31": [2.18, 6.41, 2.62], "O34": [1.97, 5.25, 8.17], "O35": [4.54, 6.27, 0.83], "O37": [4.81, 0.22, 3.46], "O39": [1.23, 3.71, 4.69], "O50": [7.08, 8.1, 2.49], "O54": [1.54, 6.41, 0.23], "O55": [9.24, 4.87, 3.86], "O60": [4.98, 7.41, 4.76], "O62": [3.48, 1.45, 1.43], "Sn68": [0.55, 7.43, 1.68], "Sn69": [8.46, 6.65, 3.01], "Sn70": [11.0, 5.59, 4.63], "Sn74": [3.08, 7.45, 4.05], "Sn76": [2.94, 5.16, 1.06], "Sn77": [2.5, 2.68, 2.81], "Sn82": [5.81, 8.97, 3.72], "Zn87": [8.41, 6.75, 6.53], "Zn90": [3.52, 0.56, 5.12], "Zn92": [2.99, 10.23, 2.52], "Zn94": [7.97, 8.77, 0.8], "Zn98": [2.87, 3.7, 5.86], "Zn99": [0.95, 5.9, 9.64], "Zn100": [5.27, 3.48, 3.88], "Zn103": [5.51, 1.24, 1.73], "H106": [5.95, 5.78, 4.67]}}]}